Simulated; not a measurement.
{"formula": "Pb3Mg3(TeO6)(PO4)2", "space_group": "P321", "property": "Raman spectrum", "method": {"name": "harmonic modes at Γ, from force constants, Born charges and Raman tensors by perturbation theory in r²SCAN, with Placzek's formula for a powder's areas at 532 nm and 300 K, off resonance", "program": "The DFT code, with our own scripts for the modes, their symmetries and their areas", "known_error": "In our tests on 40 insulators, half of 110 measured Raman lines were met within 1.4%, and nine in ten within 7%; the line of largest area was the one that is measured strongest in 8 of 10 crystals (whose spectra we took from memory), and no efficiency was set against a measured one."}, "notes": ["Strongest means of largest area. Widths aren't calculated, and a narrow line may stand taller.", "Only a few kinds of bond are examined in naming a mode's motion, so it may also stretch others.", "The vibrations are calculated without spin–orbit coupling, which can shift them with such heavy atoms.", "Stability away from Γ wasn't calculated.", "The remaining notes are on the crystal's structure and ground state.", "The gap in r²SCAN is typically 20 to 30% too narrow, by our tests.", "With spin–orbit coupling a gap in r²SCAN is usually too narrow, so it needn't be nearer the real one than the gap without."], "caution": "Some of these results are doubtful; see the notes after them.", "values": {"lines_allowed_by_symmetry": 32, "strongest_line_cm-1": 90, "strongest_line_percent_of_area": 26, "strongest_line_efficiency_1e-9_per_cm_per_sr": 100, "total_efficiency_1e-9_per_cm_per_sr": 400, "lines": [{"frequency_cm-1": 33, "symmetry": "E", "area_percent_of_strongest": null, "kinetic_energy_and_motion": "Pb 72%, O 19%"}, {"frequency_cm-1": 51, "symmetry": "E", "area_percent_of_strongest": 72, "kinetic_energy_and_motion": "Pb 91%"}, {"frequency_cm-1": 90, "symmetry": "A1", "area_percent_of_strongest": 100, "kinetic_energy_and_motion": "Pb 85%"}, {"frequency_cm-1": 93, "symmetry": "E", "area_percent_of_strongest": 5, "kinetic_energy_and_motion": "O 73%"}, {"frequency_cm-1": 97, "symmetry": "E", "area_percent_of_strongest": 8, "kinetic_energy_and_motion": "Pb 37%, O 37%"}, {"frequency_cm-1": 125, "symmetry": "E", "area_percent_of_strongest": 14, "kinetic_energy_and_motion": "O 63%"}, {"frequency_cm-1": 129, "symmetry": "A1", "area_percent_of_strongest": 4, "kinetic_energy_and_motion": "O 81%"}, {"frequency_cm-1": 149, "symmetry": "E", "area_percent_of_strongest": 15, "kinetic_energy_and_motion": "O 70%, Mg 20%"}, {"frequency_cm-1": 161, "symmetry": "E", "area_percent_of_strongest": 6, "kinetic_energy_and_motion": "O 50%, Te 20%"}, {"frequency_cm-1": 162, "symmetry": "A1", "area_percent_of_strongest": 6, "kinetic_energy_and_motion": "O 72%, P 19%; shifts PO₄ groups"}, {"frequency_cm-1": 237, "symmetry": "E", "area_percent_of_strongest": 3, "kinetic_energy_and_motion": "O 83%"}, {"frequency_cm-1": 238, "symmetry": "A1", "area_percent_of_strongest": 5, "kinetic_energy_and_motion": "O 78%, Mg 20%"}, {"frequency_cm-1": 289, "symmetry": "E", "area_percent_of_strongest": "<1", "kinetic_energy_and_motion": "O 71%, Mg 19%"}, {"frequency_cm-1": 323, "symmetry": "E", "area_percent_of_strongest": "<1", "kinetic_energy_and_motion": "Mg 66%, O 30%"}, {"frequency_cm-1": 344, "symmetry": "E", "area_percent_of_strongest": 14, "kinetic_energy_and_motion": "O 55%, Mg 37%"}, {"frequency_cm-1": 349, "symmetry": "E", "area_percent_of_strongest": "<1", "kinetic_energy_and_motion": "O 61%, Mg 29%"}, {"frequency_cm-1": 367, "symmetry": "A1", "area_percent_of_strongest": 9, "kinetic_energy_and_motion": "Mg 70%, O 28%"}, {"frequency_cm-1": 438, "symmetry": "E", "area_percent_of_strongest": "<1", "kinetic_energy_and_motion": "O 89%; bends PO₄ groups"}, {"frequency_cm-1": 457, "symmetry": "E", "area_percent_of_strongest": 3, "kinetic_energy_and_motion": "O 80%, Mg 19%; bends PO₄ groups"}, {"frequency_cm-1": 482, "symmetry": "E", "area_percent_of_strongest": "<1", "kinetic_energy_and_motion": "O 91%"}, {"frequency_cm-1": 536, "symmetry": "E", "area_percent_of_strongest": 15, "kinetic_energy_and_motion": "O 70%"}, {"frequency_cm-1": 550, "symmetry": "E", "area_percent_of_strongest": 3, "kinetic_energy_and_motion": "O 63%, P 33%; bends PO₄ groups"}, {"frequency_cm-1": 563, "symmetry": "A1", "area_percent_of_strongest": 1, "kinetic_energy_and_motion": "O 99%"}, {"frequency_cm-1": 602, "symmetry": "A1", "area_percent_of_strongest": 3, "kinetic_energy_and_motion": "O 76%, P 21%; bends PO₄ groups"}, {"frequency_cm-1": 605, "symmetry": "E", "area_percent_of_strongest": 2, "kinetic_energy_and_motion": "O 68%, Mg 15%"}, {"frequency_cm-1": 645, "symmetry": "E", "area_percent_of_strongest": "<1", "kinetic_energy_and_motion": "O 91%; stretches Te–O and Mg–O"}, {"frequency_cm-1": 724, "symmetry": "E", "area_percent_of_strongest": 1, "kinetic_energy_and_motion": "O 90%; stretches Mg–O and Te–O"}, {"frequency_cm-1": 743, "symmetry": "A1", "area_percent_of_strongest": 44, "kinetic_energy_and_motion": "O 97%; stretches Te–O"}, {"frequency_cm-1": 961, "symmetry": "A1", "area_percent_of_strongest": 38, "kinetic_energy_and_motion": "O 99%; stretches P–O symmetrically"}, {"frequency_cm-1": 1010, "symmetry": "E", "area_percent_of_strongest": 3, "kinetic_energy_and_motion": "O 60%, P 40%; stretches P–O antisymmetrically"}, {"frequency_cm-1": 1025, "symmetry": "E", "area_percent_of_strongest": 1, "kinetic_energy_and_motion": "O 60%, P 39%; stretches P–O antisymmetrically"}, {"frequency_cm-1": 1052, "symmetry": "A1", "area_percent_of_strongest": 6, "kinetic_energy_and_motion": "O 57%, P 43%; stretches P–O antisymmetrically"}], "optical_modes_by_where_symmetry_allows_them": {"Raman": "10A1", "infrared": "12A2", "Raman and infrared": "22E"}, "mean_electronic_permittivity": 3.42}, "structure": {"cell": {"a": 8.426, "c": 5.217}, "sites": [["Pb", "3e", 0.4026, 0, 0], ["Mg", "3f", 0.7493, 0, 0.5], ["P", "2d", "1/3", "2/3", 0.5472], ["Te", "1a", 0, 0, 0], ["O", "2d", "1/3", "2/3", 0.2542], ["O", "6g", 0.0878, 0.213, 0.2147], ["O", "6g", 0.1954, 0.7199, 0.6576]], "relaxed_in": "r²SCAN", "starting_structure": "a measured one from the Crystallography Open Database"}, "ground_state": {"method": "r²SCAN", "program": "dft", "energy_above_hull_meV_per_atom": 0, "magnetic_order": "none"}, "notes_on_the_results": {"notes": ["Its lines under 50 cm⁻¹ aren't counted among the strongest, in the shares or in the efficiencies. They lie close to the laser's own line, and their areas go nearly as the inverse square of an unsure frequency. As calculated, and in percent of the strongest line above 50 cm⁻¹, the area is 287 at 33 cm⁻¹.", "The line at 51 cm⁻¹ is 72% as strong as the strongest, so the calculation's error could make them change places.", "In the vibration at 90 cm⁻¹, with the largest move of an atom taken as 0.1 Å, the first-order changes of length include +0.06 to +0.10 Å for Pb–O (2.35 to 2.77 Å long, and changing most at 2.77).", "For the three strongest lines above 50 cm⁻¹, the sites with at least 15% of the kinetic energy are: Pb (85%) in the A1 line at 90 cm⁻¹; Pb (91%) in the E line at 51 cm⁻¹; O2 (97%) in the A1 line at 743 cm⁻¹. An element's sites are numbered in the structure's order.", "The polar mode at 33 cm⁻¹ is so soft that a small error in the forces would move it far.", "Polar modes are given at their transverse frequencies, with only the Raman area that is scattered within about 15 cm⁻¹ of those. Their longitudinal and oblique waves scatter at other frequencies, up to 1102 cm⁻¹, and are left out of the lines, the total and the shares."]}, "run_times": {"this_property": ["r²SCAN DFPT Γ-point phonons, permittivity and Born charges with their ground state (23 atoms, 36 k-points, further k-points of its own for the field's response): 58 s on 16 vCPUs (AMD EPYC).", "r²SCAN DFPT Raman tensors and χ⁽²⁾ with their ground state (23 atoms, 12 k-points, 36-point k-mesh for the density and further k-points of its own for the field's response): 81 s on 16 vCPUs (AMD EPYC).", "Together these used 37 vCPU-minutes."]}}